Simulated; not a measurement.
{"formula": "Co3Ir", "space_group": "Pm-3m", "property": "plasma frequency and Fermi velocity", "method": {"name": "r²SCAN", "program": "The DFT code and BoltzTraP2 26.3.1", "known_error": "In our tests on 28 metals, its plasma frequencies missed the measured ones by 13% in the median and were mostly too high, most of all in the magnets Fe and FeSn, at 1.7 and 2.6 times the measured."}, "notes": ["BoltzTraP2 interpolated the bands from 168 irreducible k-points. The sums over the Fermi surface are at 300 K, without spin–orbit coupling. The plasma frequency is Drude's, unscreened. All electrons are taken to have one mean free path λ, which isn't calculated. Correlations that make electrons heavier are left out.", "These are the figures of the magnetic order that is given, and can change much with that order.", "The remaining notes are on the crystal's structure and ground state.", "r²SCAN puts the magnetic metals Cr, Fe and Co too low in energy beside many of their compounds, so one that has been made can seem unstable, most of all where that element is among its competing phases.", "The magnetic orders were compared without spin–orbit coupling, which is strong on Ir, and can change which is lowest.", "r²SCAN can give a metal moments that are too large, or that the real one lacks, and can choose the wrong order."], "values": {"plasma_frequency_eV": 6.83, "rms_fermi_velocity_1e5_m_per_s": 5.23, "resistivity_times_mean_free_path_1e-16_ohm_m2": 6.36, "spin_polarisation_of_current_percent": 10}, "structure": {"cell": {"a": 3.639}, "sites": [["Co", "3c", 0, 0.5, 0.5], ["Ir", "1a", 0, 0, 0]], "relaxed_in": "r²SCAN", "starting_structure": "a calculated one from the Materials Project"}, "ground_state": {"method": "r²SCAN", "program": "dft", "energy_above_hull_meV_per_atom": 18, "magnetic_order": "ferromagnetic"}, "notes_on_the_results": {"notes": ["The mean plasma frequency is 5.06 eV for the majority spin and 4.58 eV for the minority spin, which add in squares. In these sums the two spins have 0.17 and 0.61 states per eV and atom, with root-mean-square velocities of 8.28 and 3.97 × 10⁵ m/s. With one relaxation time, the current's spin polarisation is 10%, in favour of the majority spin."]}, "run_times": {"this_property": ["r²SCAN single point with band energies, 3 runs (4 atoms, 4,394 k-points, spin-polarised): from 16 s (bands at 70 k-points) to 23 s (bands at 320 k-points) on 4 vCPUs (AMD EPYC), summing to 58 s.", "BoltzTraP2, band interpolation and Boltzmann transport, 2 runs (4 atoms, 16 bands): 28 s (70 irreducible k-points) and 28 s (168 irreducible k-points) on 4 vCPUs (AMD EPYC).", "Together these used 7.6 vCPU-minutes."]}}